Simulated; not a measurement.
{"formula": "Rb2RuBr2F4", "space_group": "P-1", "property": "magnetic ground state among collinear orders", "method": {"name": "r²SCAN", "program": "dft", "known_error": "On insulators without a U in our tests, it told rightly whether a magnet has a net moment or is an antiferromagnet in 124 of 135, missed measured ordered moments by 0.4 μB on average, and gave an order to 9 of 22 that really have none. Its competing phases and elements may have used any of our builds. Put on one zero, their energies agreed within 0.13 meV per atom in nine of ten, but about one magnetic run in fifty ended in another state."}, "notes": ["The moments are spins alone, and a site's is that within a sphere whose radius is about 0.4 of its atom's shortest bond. That holds only a third to three quarters of a 4d or 5d ion's spin.", "A label such as F1 counts that element's sites, in the structure's order."], "caution": "Some of these results are doubtful; see the notes after them.", "structure": {"cell": {"a": 6.18, "b": 6.695, "c": 6.753, "alpha": 115.5, "beta": 95.33, "gamma": 116.01}, "sites": [["Rb", "2i", 0.2644, 0.5495, 0.8103], ["Ru", "1a", 0, 0, 0], ["Br", "2i", 0.2717, 0.0512, 0.3365], ["F", "2i", 0.1979, 0.3781, 0.1328], ["F", "2i", 0.2348, 0.9765, 0.8424]], "relaxed_in": "r²SCAN", "starting_structure": "a calculated one from the Alexandria database"}, "values": {"magnetic_order": "antiferromagnetic", "kind_of_order_is_decided_in_this_method": true, "net_moment_μB_per_formula_unit": 0.0, "site_moments_μB": {"Ru": [1.16, -1.16], "F1": [0.04, -0.04], "F2": [0.1, -0.1]}, "list_of_orders_from_another_structure_or_filling": [{"order": "the ground state's order (spins opposed in half of the Ru–Ru pairs at 6.46 Å and 3/4 at 6.88 Å)", "energy_meV_per_magnetic_atom": -105}, {"order": "spins opposed in half of the Ru–Ru pairs at 6.46 Å and half at 6.88 Å", "energy_meV_per_magnetic_atom": -105}, {"order": "spins opposed in half of the Ru–Ru pairs at 6.46 Å and all at 6.88 Å", "energy_meV_per_magnetic_atom": -68}, {"order": "parallel spins", "energy_meV_per_magnetic_atom": 0}, {"order": "spins opposed in all of the Ru–Ru pairs at 6.46 Å and none at 6.88 Å", "energy_meV_per_magnetic_atom": 38}]}, "ground_state": {"method": "r²SCAN", "program": "dft", "energy_above_hull_meV_per_atom": 29}, "notes_on_the_results": {"notes": ["By their coarse meshes of k-points, the list's energies can be several meV off.", "The crystal's relaxation began in space group I4/mmm with 9 atoms in the primitive cell, and didn't keep that symmetry.", "Spins are opposed in half of the Ru–Ru pairs at 6.18 Å and in half at 6.70 Å. With its spins parallel, the net moment is 2.00 μB per formula unit, which counts the spin outside the spheres too.", "This is the lowest state found from eight collinear starts. The list's distances and energies, per Ru, are from rougher runs with fewer k-points, on the structure to which parallel spins first relaxed. With the two compared states relaxed and with the full k-points, this state lies 1.7 meV per Ru below parallel spins. The list leaves out the state without moments, which lies at +806. In the list, the states at 0 and +38 are metals.", "Parallel spins gain 207 meV per Ru on leaving the crystal's symmetry, under which the electrons share a degenerate level's orbitals equally. That comes from filling some of those orbitals rather than others, together with the distortion, and mostly from the filling if the atoms hardly move. The comparison of the orders allows for it.", "The list is from before parallel spins gained 207 meV per Ru, so its differences hold much of that gain, and aren't couplings of the spins.", "Without a U, the gap in r²SCAN of a compound with moments on an open d shell can be several times too narrow.", "The ground state leaves out spin–orbit coupling, which is strong on Ru, and can change or remove the moments, and with them the order and any gap."]}}